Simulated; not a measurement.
{"formula": "Rb2TlAlSb2", "space_group": "Ibam", "property": "Mössbauer parameters", "of": {"nucleus": "121Sb"}, "method": {"name": "r²SCAN+rVV10", "program": "dft", "known_error": "In our tests its isomer shifts missed 16 measured ones by 0.5 mm/s on average, and its quadrupole couplings missed 83 measured ones of various elements, three of them Sb's, by 10% in the median."}, "notes": ["The parameters are for atoms at rest. Velocities are for the γ ray of 37.13 keV. The coupling is eQVzz, for the ground level's tabulated quadrupole moment Q of −543 mb (Stone, IAEA, INDC(NDS)-0833, 2021).", "The isomer shift is against InSb, from the density at the nucleus by a straight line that is fitted to the measured shifts of 16 sites. In our tests that line put InSb itself at +0.47 mm/s, and not at zero. How well it ranks similar crystals hasn't been tested.", "Spin–orbit coupling is left out, which can move the gradients at and beside Tl and Sb. In our tests it moved some heavy elements' by next to nothing, and Bi's in Bi₂Se₃ by over half."], "caution": "The crystal's structure or ground state is in some doubt; see the notes after the results.", "structure": {"cell": {"a": 7.584, "b": 16.089, "c": 7.044}, "sites": [["Rb", "8j", 0.2184, 0.168, 0], ["Tl", "4a", 0, 0, 0.25], ["Al", "4b", 0.5, 0, 0.25], ["Sb", "8j", 0.1842, 0.4011, 0]], "relaxed_in": "r²SCAN+rVV10", "starting_structure": "a calculated one from the Alexandria database"}, "values": {"sites": {"Sb": {"isomer_shift_mm_per_s": 0.27, "quadrupole_coupling_mm_per_s": -3.58, "Vzz_1e21_V_per_m2": 8.17, "asymmetry": 0.42, "Vzz_axis": "along c"}}}, "ground_state": {"method": "r²SCAN+rVV10", "program": "dft", "energy_above_hull_meV_per_atom": 30, "magnetic_order": "none"}, "notes_on_the_results": {"notes": ["By Löwdin's projections, Sb's valence shell holds 1.60 s and 3.94 p electrons, of which the p orbital along the axis of Vzz holds 1.21 electrons, and the two across it 1.36 each on average. These counts move charge from anions to cations, so they compare only between sites with like neighbours, and to about 0.03 electron. In our tests an imbalance of under 0.2 electron followed the gradient poorly. In a few test crystals an s electron was worth about −19 mm/s of shift, and a p electron +1.", "The remaining notes are on the crystal's structure and ground state.", "In r²SCAN+rVV10, a gap as narrow as this crystal's is often half the real one, or less."]}, "run_times": {"this_property": ["r²SCAN+rVV10 single point with electric field gradients (12 atoms, 96 k-points): 16 s on 4 vCPUs (AMD EPYC).", "r²SCAN+rVV10 single point (12 atoms, 96 k-points): 24 s on 4 vCPUs (AMD EPYC).", "Together these used 2.7 vCPU-minutes."]}}